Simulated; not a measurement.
{"formula": "Y2MnB10", "space_group": "Pbam", "property": "orbital make-up of the electronic states", "method": {"name": "r²SCAN, with Löwdin's projections of the states", "program": "our DFT code", "known_error": "In our tests on 61 crystals, our DFT code and VASP agreed within 0.05 eV on a centre and 1 point on a share nine times in ten, but another choice of orbitals often changes a share by 10 to 60% of itself, and typically moves a centre by 0.1 eV, or by 0.3 for an early metal's d and 0.7 for a metal's p."}, "notes": ["Our DFT code projects the states on free atoms' orbitals, made orthogonal by Löwdin's method, and our own script averages over energy, so counts and shares are approximate.", "A shell's centre is the mean energy of the middle 80% of its filled states, over all its element's atoms, and its marks are the means around their 10% and 90% points. Its count includes its share of the bonds, so a formally empty shell has one too.", "Energies are from the Fermi level, and states are counted down to −12 eV, or −17 for Y 4d and B 2p. A shell may have gaps between its marks, so its centre is a mean and needn't be a level. Weight in a distant band can pull a mark far out, and the centre too.", "Densities of states are of both spins, and are converged to about 5%, except beside narrow peaks and in dips. Those at the Fermi level are averaged over about 0.1 eV, so beside a steep edge they take in its tail.", "The rest of the states lies in shells that aren't named, such as most elements' outer s, or in no orbital, as between the atoms. Most metals' empty p shells aren't projected on, so their neighbours' counts and shares take in part of that weight.", "The d shell of Y is wide enough to take in part of the neighbours' states, so its weight in the filled states and at the Fermi level can be too high.", "The remaining notes are on the crystal's structure and ground state.", "r²SCAN can give a metal moments that are too large, or that the real one lacks, and can choose the wrong order."], "structure": {"cell": {"a": 5.621, "b": 11.189, "c": 4.132}, "sites": [["Y", "4g", 0.1921, 0.362, 0], ["Mn", "2b", 0, 0, 0.5], ["B", "4h", 0.0356, 0.1881, 0.5], ["B", "4h", 0.1267, 0.5391, 0.5], ["B", "4h", 0.1525, 0.6972, 0.5], ["B", "8i", 0.2065, 0.1144, 0.2008]], "relaxed_in": "r²SCAN", "starting_structure": "a calculated one from the Alexandria database"}, "values": {"filled_shells": {"Y 4d": {"electrons_per_atom": 1.7, "centre_eV": -4.26, "lower_mark_eV": -9.7, "upper_mark_eV": -0.7}, "Mn 3d": {"electrons_per_atom": 5.7, "centre_eV": -2.69, "lower_mark_eV": -5.3, "upper_mark_eV": -0.8}, "B 2p": {"electrons_per_atom": 2.5, "centre_eV": -5.15, "lower_mark_eV": -10.9, "upper_mark_eV": -1.8}}, "states_at_the_fermi_level_per_eV_per_atom": 0.18, "mean_states_per_eV_per_atom_in_ranges_from_the_fermi_level": {"−1.5 to 0 eV": 0.16, "−0.3 to 0 eV": 0.15, "0 to 0.3 eV": 0.21, "0 to 1.5 eV": 0.22}, "shares_at_the_fermi_level_percent": {"Y 4d": 36, "Mn 3d": 30, "B 2p": 29, "the rest": 6}, "states_at_the_fermi_level_per_eV_per_atom_of_its_element": {"Y 4d": 0.42, "Mn 3d": 0.7, "B 2p": 0.067}}, "ground_state": {"method": "r²SCAN", "program": "our DFT code", "energy_above_hull_meV_per_atom": 73, "magnetic_order": "antiferromagnetic"}, "notes_on_the_results": {"notes": ["Within 1.5 eV of the Fermi level the density of states, per eV and atom and averaged over about 0.1 eV, is highest (0.35) at the lower end of that range. Within 1.5 eV of the Fermi level it is lowest (0.060) at −1.00 eV."]}, "run_times": {"this_property": ["Our DFT code, r²SCAN single point with density of states (52 atoms, 144 k-points, 576-point k-mesh for the density of states, spin-polarised): 6.8 min on 16 vCPUs (AMD EPYC)."]}}